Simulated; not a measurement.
{"formula": "Ba2HfZrS6", "space_group": "Fm-3m", "property": "spin–orbit splittings at the band edges", "method": {"name": "r²SCAN with spin–orbit coupling", "program": "dft", "known_error": "In our tests on 11 semiconductors with no atom heavier than tellurium, r²SCAN's split-off energies were typically 5% under the measured ones (in Carrier and Wei, arXiv:cond-mat/0403409), while its gaps are usually too narrow, and its spin splittings have had only one test against measurement (Sakano et al., arXiv:1205.3005)."}, "notes": ["The bands, and so the gap, were made self-consistent with spin–orbit coupling, with no atom moved.", "The crystal has an inversion, which with time reversal keeps every level twofold, so no band's spins are split."], "caution": "The crystal's structure or ground state is in some doubt; see the notes after the results.", "values": {"r²SCAN_gap_without_the_coupling_eV": 0.88, "r²SCAN_gap_with_the_coupling_eV": 0.82, "valence_top_at": "Γ", "conduction_bottom_at": "Γ", "valence_split_off_energy_eV": 0.046, "valence_spin_splitting_meV": 0, "valence_spin_splitting_coefficient_α_eV_Å": 0, "conduction_split_off_energy_eV": 0.13, "conduction_spin_splitting_meV": 0, "conduction_spin_splitting_coefficient_α_eV_Å": 0}, "structure": {"cell": {"a": 9.99}, "sites": [["Ba", "8c", 0.25, 0.25, 0.25], ["Hf", "4a", 0, 0, 0], ["Zr", "4b", 0.5, 0.5, 0.5], ["S", "24e", 0.249, 0, 0]], "relaxed_in": "r²SCAN+rVV10", "starting_structure": "a calculated one from the Alexandria database"}, "ground_state": {"method": "r²SCAN+rVV10", "program": "dft", "energy_above_hull_meV_per_atom": 32, "magnetic_order": "none"}, "notes_on_the_results": {"notes": ["Without the coupling, the valence edge at Γ is a threefold level. With it, the edge there is fourfold, counting spins, and a twofold level lies 46 meV lower, which is the split-off energy.", "Without the coupling, the conduction edge at Γ is a threefold level. With it, the edge there is fourfold, counting spins, and a twofold level lies 129 meV higher, which is the split-off energy.", "The remaining notes are on the crystal's structure and ground state.", "At its size, the gap in r²SCAN+rVV10 is typically 20 to 40% too narrow, by our tests, and can be under half the real one."]}, "run_times": {"this_property": ["r²SCAN single point, 2 runs (10 atoms): 8 s (4×4×4 k-mesh) and 8 s (6×6×6 k-mesh) on 4 vCPUs (AMD EPYC).", "r²SCAN single point with band energies, 2 runs (10 atoms, 5×5×5 k-mesh): 10 s (bands at 2 k-points) and 12 s (bands at 29 k-points) on 4 vCPUs (AMD EPYC).", "r²SCAN+SOC single point with band energies (10 atoms, 4×4×4 k-mesh, with a search for the band edges over many further k-points): 8 s on 16 vCPUs (AMD EPYC).", "Together these used 4.7 vCPU-minutes."]}}